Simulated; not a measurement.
{"formula": "MgTiCo2", "space_group": "Fm-3m", "property": "magnetocrystalline anisotropy and orbital moments", "method": {"name": "r²SCAN with spin–orbit coupling, in the projected form, by second variation, summed by tetrahedra", "program": "dft", "known_error": "On 20 ferromagnetic metals in our tests, given their measured structures and orders, it had the measured easy direction for 16 and the anisotropy constant within a factor of two for 10, but another order can reverse its sign. r²SCAN has no unique form for spins that can tilt. On 60 random magnets with small cells, in the DFT code but with smearing, older PAW data and coarser k-meshes, the spin–orbit part in its multicollinear form, which we trust less, differed from the projected form's by a median of 21%, and had the other sign for 6. In the projected form, second variation came within 10% of self-consistent runs for 56 of the 58 of those that had both."}, "notes": ["The anisotropy is for 0 K, and includes the dipolar energy. We haven't tested the orbital moments against measurements.", "The remaining notes are on the crystal's structure and ground state.", "r²SCAN puts the magnetic metals Cr, Fe and Co too low in energy beside many of their compounds, so one that has been made can seem unstable, most of all where that element is among its competing phases.", "r²SCAN can give a metal moments that are too large, or that the real one lacks, and can choose the wrong order."], "caution": "The crystal's structure or ground state is in some doubt; see the notes after the results.", "values": {"anisotropy_constant_MJ_per_m3": -0.55, "anisotropy_energy_meV_per_magnetic_atom": -0.091, "easy_plane_at_right_angles_to": "c", "direction_is_clear_of_the_k_point_error": true, "orbital_moments_μB": {"spins along c": {"Co": 0.046}, "spins along a": {"Co": 0.048}}}, "structure": {"cell": {"a": 5.955}, "sites": [["Mg", "4a", 0, 0, 0], ["Ti", "4b", 0.5, 0.5, 0.5], ["Co", "8c", 0.25, 0.25, 0.25]], "relaxed_in": "r²SCAN", "starting_structure": "a calculated one from the Alexandria database"}, "ground_state": {"method": "r²SCAN", "program": "dft", "energy_above_hull_meV_per_atom": 86, "magnetic_order": "antiferromagnetic"}, "notes_on_the_results": {"notes": ["In the calculated order, spins are opposed in 1/3 of the Co–Co pairs at 2.98 Å and in 2/3 at 4.21 Å. The real crystal's pattern can be another.", "Spin–orbit coupling is added to the collinear state by second variation. In r²SCAN the spin moments within atomic spheres are Co ±1.19 μB.", "The spins lie in the plane at right angles to c. Along c they cost 0.091 meV per magnetic atom more, so K = −0.55 MJ/m³, to within about 0.02 from the k-points and how they are summed. The order has less symmetry than the crystal, and this is for the domain whose spins are reversed by the shortest step along [011] and kept by that along [110].", "In meV per magnetic atom, the energy along a less that along c is made of −0.079 from spin–orbit coupling in second variation with smearing, −0.002 from removing the smearing and −0.010 from the dipolar fields between the atoms (without a sample's shape). Half the change in each element's spin–orbit energy is Mg +0.001, Ti +0.035, Co −0.113. That splits what two elements cause together equally between them, and would add up to the first part if second order were exact.", "Orbital moments are means over a site's atoms, projected on orthogonalised (Löwdin) atomic orbitals, in second variation, and positive where parallel to the atom's spin.", "The dipolar part is summed over the spin density of the run without spin–orbit coupling. It leaves out each atom's field on itself, taking an atom to be all the points that lie nearest to it. With touching spheres as the atoms, it would be −0.008 meV per magnetic atom, in place of −0.010.", "In its projected form, r²SCAN sees the spin density only along the direction that is being tested, so a tilt of the spins away from that direction has no exchange field.", "The finest k-mesh has 3,456 points. The directions' energies are summed on it by tetrahedra, which have no smearing but converge more slowly with the k-mesh. The density, the spin and orbital moments and the elements' shares have a Gaussian smearing of 0.1 eV. The PAW data and the cutoff, of 561 eV, are the defaults of the DFT code.", "The remaining notes are on the crystal's structure and ground state.", "Another structure of this formula, one from Alexandria in space group P4/mmm, lies 51 meV per atom below the crystal.", "In its magnetic order, a distortion strains the crystal by up to 1.6%, which is averaged out in the structure that is given."]}, "run_times": {"this_property": ["r²SCAN single point (8 atoms, 432 k-points, spin-polarised): 34 s on 4 vCPUs (Intel Xeon).", "NumPy and SciPy, dipolar sum over the spin density: 5 s on 4 vCPUs (Intel Xeon).", "r²SCAN single point with force-theorem magnetic anisotropy, continued from the converged state (8 atoms, 432 k-points, 3,456-point k-mesh for the non-self-consistent bands, spin-polarised): 4.4 min on 4 vCPUs (Intel Xeon).", "Together these used 20 vCPU-minutes."]}}